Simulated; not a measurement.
{"formula": "C2H3K2O5P", "space_group": "P2_1/c", "property": "lattice thermal conductivity", "of": {"temperature_K": 300}, "method": {"name": "the phonons' Boltzmann equation with three-phonon, four-phonon and isotope scattering, and wave-like tunnelling between branches, on forces from r²SCAN+rVV10", "program": "The DFT code, and phono3py 4.13, with our own scripts for the force constants, the four-phonon rates and the isotopes' scattering", "known_error": "In our test of r²SCAN near 300 K on 44 crystals that are bonded in three dimensions, it lay typically 13% above single crystals' measured values and 50% above polycrystals', and one in ten was off by a factor of 2. None of those was a metal or a magnet, or held hydrogen. Our first tests had four-phonon rates from the quartic constants alone. With this record's method, on r²SCAN's or r²SCAN+rVV10's forces from the DFT code, 68 crystals' conductivities near 300 K lay a median of 12% above their measured values, and missed them by a factor of 1.3 on average. Most of those have no molecular ion."}, "notes": ["The conductivity is a mean over directions, for the perfect lattice as it is at 0 K, whether or not that survives to this temperature.", "The force constants were fitted to the forces in 70 randomly displaced supercells, with Born charges found by perturbation theory with r²SCAN.", "The strongest bonds set the cubic forces' share, which says little of a loosely held atom.", "The carriers' medians are weighted by the heat that each mode carries, and that of the free path needn't be the product of the other two. These medians follow whichever modes still carry the heat, so more scattering can raise them.", "Branches are counted from the lowest at each wavevector.", "The phonons' mesh has 75 wavevectors, and a listed mode's share of the heat is that of all its equivalent wavevectors together. The modes nearest Γ also stand for the longer waves that the mesh misses, so their shares, and those of the lowest frequencies, depend on the mesh.", "Tunnelling between branches is in the conductivity, and is left out of the shares of the heat and of the medians.", "Hydrogen's zero-point motion is large, and its effect on the force constants is left out. In our test, r²SCAN gave LiH 1.5 times its measured conductivity, and NaH 3 times a pressed pellet's.", "An element's sites are numbered in the order in which the structure lists them.", "Wavevectors q are in the reciprocal axes of the conventional cell.", "The remaining notes are on the crystal's structure and ground state.", "The gap in r²SCAN+rVV10 is typically 20 to 30% too narrow, by our tests."], "values": {"conductivity_W_per_m_K": 0.94, "conductivity_by_axis_W_per_m_K": {"a": 1.2, "b": 0.79, "c": 0.88}, "principal_conductivities_W_per_m_K": [0.79, 0.81, 1.2], "isotopically_pure_conductivity_W_per_m_K": 0.94, "conductivity_in_100_nm_grains_W_per_m_K": 0.88, "conductivity_by_axis_within_one_100_nm_grain_W_per_m_K": {"a": 1.1, "b": 0.76, "c": 0.81}, "frequency_below_which_heat_is_carried_in_100_nm_grains_cm-1": {"50%": 43, "90%": 147}, "percent_of_heat_by_the_lowest_three_branches_in_100_nm_grains": 62, "lattice_thermal_diffusivity_mm2_per_s": 0.49, "isochoric_heat_capacity_MJ_per_m3_K": 1.9, "heat_carriers": {"median_free_path_nm": 8.0, "median_speed_km_per_s": 2.3, "median_lifetime_ps": 3.3, "percent_of_heat_capacity_that_carries_half_the_heat": 0.78}, "frequency_below_which_heat_is_carried_cm-1": {"50%": 41, "90%": 140}, "percent_of_heat_by_frequency_cm-1": {"0 to 20": 5, "20 to 40": 39, "40 to 60": 27, "60 to 80": 7, "80 to 100": 6, "100 to 120": 3, "120 to 140": 3, "140 to 160": 3, "160 to 180": 2, "180 to 200": 1, "over 200": 5}, "percent_of_heat_by_branch": {"1": 23, "2": 24, "3": 19, "4": 5, "5": 1, "6": 2, "7 to 156": 26}, "modes_that_carry_the_most_heat": [{"branch": 3, "at": "q = (1/5, 0, 0)", "equivalent_wavevectors": 2, "frequency_cm-1": 37, "speed_km_per_s": 4.8, "lifetime_ps": 8.0, "percent_of_heat": 7.5}, {"branch": 3, "at": "q = (0, 0, 1/5)", "equivalent_wavevectors": 2, "frequency_cm-1": 41, "speed_km_per_s": 3.9, "lifetime_ps": 6.5, "percent_of_heat": 6.1}, {"branch": 2, "at": "q = (0, 1/3, 1/5)", "equivalent_wavevectors": 4, "frequency_cm-1": 37, "speed_km_per_s": 2.6, "lifetime_ps": 4.7, "percent_of_heat": 3.6}, {"branch": 2, "at": "q = (1/5, 1/3, 0)", "equivalent_wavevectors": 4, "frequency_cm-1": 36, "speed_km_per_s": 2.4, "lifetime_ps": 5.2, "percent_of_heat": 3.5}, {"branch": 2, "at": "q = (1/5, 0, −1/5)", "equivalent_wavevectors": 2, "frequency_cm-1": 31, "speed_km_per_s": 2.4, "lifetime_ps": 9.8, "percent_of_heat": 3.0}, {"branch": 1, "at": "q = (1/5, 0, 0)", "equivalent_wavevectors": 2, "frequency_cm-1": 18, "speed_km_per_s": 2.6, "lifetime_ps": 10, "percent_of_heat": 2.8}, {"branch": 1, "at": "q = (0, 1/3, 1/5)", "equivalent_wavevectors": 4, "frequency_cm-1": 34, "speed_km_per_s": 2.4, "lifetime_ps": 4.0, "percent_of_heat": 2.6}, {"branch": 1, "at": "q = (1/5, 0, 1/5)", "equivalent_wavevectors": 2, "frequency_cm-1": 35, "speed_km_per_s": 2.4, "lifetime_ps": 9.3, "percent_of_heat": 2.5}], "heat_capacity_weighted_anharmonic_linewidth_percent_of_frequency": 3.8, "cubic_forces_at_classical_thermal_displacements_percent_of_harmonic": 15, "four_phonon_percent_of_heat_carrying_phonons_scattering": 12, "tunnelling_percent_of_conductivity": 41}, "structure": {"cell": {"a": 9.189, "b": 10.071, "c": 6.793, "beta": 96.65}, "sites": [["K", "4e", 0.0569, 0.2283, 0.0384], ["K", "4e", 0.4382, 0.202, 0.0331], ["H", "4e", 0.045, 0.5255, 0.7628], ["H", "4e", 0.2978, 0.6902, 0.1051], ["H", "4e", 0.4142, 0.5461, 0.1501], ["C", "4e", 0.1919, 0.5158, 0.2027], ["C", "4e", 0.3052, 0.5821, 0.0925], ["P", "4e", 0.2824, 0.5372, 0.8299], ["O", "4e", 0.069, 0.575, 0.2017], ["O", "4e", 0.1258, 0.5946, 0.7454], ["O", "4e", 0.2194, 0.0952, 0.7814], ["O", "4e", 0.2785, 0.1124, 0.3147], ["O", "4e", 0.3988, 0.609, 0.733]], "relaxed_in": "r²SCAN+rVV10", "starting_structure": "a measured one from the Crystallography Open Database"}, "ground_state": {"method": "r²SCAN+rVV10", "program": "dft", "energy_above_hull_meV_per_atom": 105, "magnetic_order": "none"}, "notes_on_the_results": {"notes": ["The isotopes' scattering is by Tamura's formula, with each atom's density of modes from our own sum over 6,410 wavevectors, in place of phono3py's widths.", "The four-phonon rates are our own sum of the golden rule. Beside the quartic constants, their amplitude has the cubic ones in second order, which cancel much of the quartic term where stiff bonds swing.", "Resonances, which the three-phonon rates already count, are subtracted from the four-phonon ones, and a rate that then falls below zero is set to zero.", "The direction of the lowest principal value lies along b.", "The mean conductivity may not be converged, since in the relaxation-time approximation it changes by 16% between a coarser mesh of phonons and this one.", "The values by direction may not be converged either, since the mesh of phonons has only 75 wavevectors.", "The values along a and c are rough, since in the relaxation-time approximation they change by up to 24% between a coarser mesh of phonons and this one.", "The conductivity would be 9% higher without four-phonon scattering, and unchanged in the relaxation-time approximation.", "Our own correction for the longest sound waves, which phono3py's mesh samples poorly, gives 11% of the conductivity.", "The grains' walls are taken to scatter every phonon. The conductivity in grains includes 0.38 W/(m K) of tunnelling, which was calculated again with the walls' scattering added to the modes' widths. The values by axis within one grain include tunnelling.", "Tunnelling isn't calculated again for the mean values without four-phonon scattering and with one isotope of each element, but is held at 0.38 W/(m K).", "By the fitted force constants, the lowest optical mode at Γ is 42 cm⁻¹, with 39% of its kinetic energy on O (13% on O3), 37% on K (21% on K2 and 17% on K1), 12% on P and 11% on C; and the lowest mode of the waves that double the cell, at q = (0, 1/2, 0), is 29 cm⁻¹, with 38% of its kinetic energy on O, 36% on K (20% on K2 and 16% on K1), 14% on P and 11% on C. Under 40 cm⁻¹ the fit can be off by tens of cm⁻¹, and can hide a weak instability. A mode can be low because its atoms are heavy, so these shares needn't show which atom is held most loosely.", "A separate calculation of its harmonic spectrum, by frozen waves, found no imaginary mode at its own wavevectors."]}, "run_times": {"this_property": ["Drawing of randomly displaced supercells: 9 s on 4 vCPUs (AMD EPYC).", "r²SCAN+rVV10 single point, 74 runs: from 7 s (156 atoms, 1 k-point) to 48 s (260 atoms, 4 k-points) on 16 vCPUs, summing to 25 min.", "r²SCAN DFPT permittivity and Born charges with their ground state (52 atoms, 20 k-points, further k-points of its own for the field's response): 27 s on 16 vCPUs (AMD EPYC).", "phono3py and our own script, phonon Boltzmann transport with three-phonon scattering and randomly sampled four-phonon processes, after a fit of force constants to given forces (52 atoms, 75 three-phonon q-points): 52 min on 16 vCPUs (AMD EPYC).", "Together these used 21 vCPU-hours."]}}